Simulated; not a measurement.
{"material": "amorphous SiO₂/largely crystalline HfO₂ with an oxide layer of 75% Sc and 25% La", "family": "dipole layers between amorphous silica and largely crystalline hafnia", "design": {"dopant": "La", "codopant": "Sc", "share": 75}, "added_cations_1e14_per_cm2": {"La": 1.81, "Sc": 5.44}, "method": "Learned potentials made this structure. NEP89 quenched the two films, and PET-MAD relaxed them, and then, with every mass set to 25 u, melted the middle of the stack at 5000 K, held it at 3200 K for 4.5 ps, cooled it to 1400 K in 9 ps and then to 100 K, and relaxed it. r²SCAN at 500 eV (PAW, Γ point, dipole correction) then relaxed it for up to 12 steps, towards 0.12 eV/Å. Atoms tagged 0 stayed where the potentials put them, and those tagged 2 moved as one body. The undoped stacks' and crystalline oxides' values were calculated beforehand in the DFT code, with the same PAW files. A threshold shift is the vacuum step of a blank, which is the same stack with a layer of HfO₂, less this stack's.", "check_against_measurements": "This method missed its check: for six elements, differences between mean shifts were 0.32 V off, where 0.25 was allowed and predicting no change gives 0.44. That supports a large change's direction, and not its size. The other quantities are unchecked. Measured with Sc alone, in other stacks: −0.05 V for a whole film of its oxide, with fixed charge taken out (Adachi et al., ECS Transactions 11(4), 157, 2007).", "limits": "There is no silicon channel, gate metal or fixed charge, and the layer was put at the interface by hand. The potentials have no explicit long-range electrostatics. PET-MAD's energies favour large dipoles more than r²SCAN's do, so it probably exaggerates differences between layers. The slab's free faces can set its gap. The melt's height is fixed by an assumed volume for each oxide, which the added thickness mostly repeats.", "note": "This is one small glass. Its step scatters from glass to glass by 0.6 to 1.2 V, depending on the layer, so only the mean of many is a prediction. A state's shares are as the DFT code divides it among the atoms, and another division would give other shares.", "zero_of_the_shifts": "The blank only adds HfO₂ to HfO₂, which should shift nothing, yet its vacuum step lies 0.26 ± 0.05 V from that of the stack with no layer, for an unknown cause. So the zero of these shifts is unsure by about that much, and those from the blank were mostly more negative than the measured ones.", "threshold_shift_of_all_cells_V": {"mean": -0.344, "standard_error": 0.061, "cells": 128, "mean_from_the_stack_with_no_layer": -0.079}, "r2SCAN": {"vacuum_step_hafnia_less_silica_eV": -2.047, "slab_gap_eV": 3.761, "highest_filled_state_shares": {"O": 0.95, "Si": 0.04, "Hf": 0.0, "Sc": 0.01, "La": 0.0}, "lowest_empty_state_shares": {"O": 0.41, "Si": 0.0, "Hf": 0.59, "Sc": 0.01, "La": 0.0}, "threshold_shift_V": 0.547, "largest_force_left_eV_per_angstrom": 0.088, "dopants": {"La": {"effective_coordination_number": 4.36, "oxygen_bond_angstrom": 2.374, "share_of_its_oxygens_on_Si": 0.44, "share_of_its_oxygens_on_Hf": 0.44}, "Sc": {"effective_coordination_number": 4.85, "oxygen_bond_angstrom": 2.056, "share_of_its_oxygens_on_Si": 0.48, "share_of_its_oxygens_on_Hf": 0.48}}, "Si_O_Si_bridges": 41, "oxygens_on_one_Si": 14, "O_O_bonds": 0}, "structure_from_the_learned_potentials": {"cell_angstrom": [10.5, 10.5, 29.0], "elements": "O Si O O O O Si O O O Si O O O Si O O Si O Si O Si O O O Si O Si Si O Si Si O O O O Si O O O O O Si O O O O O Si Si Si Si O O O O O O O O Si O O Si Si Si O O Si O Si O O Hf O Hf Hf Hf Hf O Hf O Hf Hf O O Hf O Hf O Hf O Hf O O Hf O O O Hf O Hf O O O O O O O O O O Hf O O O O O O O O O O O Hf Hf Hf O Hf O O Hf O O O O Hf O Hf O Hf O O O O O Sc O La O O Sc O O Sc Sc O O Sc O La O Sc O", "tags": "01010000100110100100010101110100001000111101111011010101101111101001001111221122122112121211222211111221222112212122211112221221111212111222212111111111111111111111", "positions_angstrom": [[2.121, 7.28, 5.297], [6.763, 9.697, 9.536], [10.264, 1.556, 8.032], [5.92, 8.404, 14.136], [2.691, 8.242, 7.786], [8.355, 8.876, 6.852], [4.831, 10.38, 6.181], [0.05, 10.174, 6.071], [6.075, 0.454, 10.56], [6.27, 8.581, 8.419], [0.687, 0.964, 6.808], [1.826, 9.631, 11.475], [1.432, 2.467, 9.919], [10.127, 7.461, 5.668], [0.911, 8.338, 11.238], [0.096, 8.623, 8.084], [5.405, 4.219, 6.447], [5.31, 4.386, 9.842], [1.073, 3.748, 7.637], [0.381, 2.865, 8.791], [3.674, 9.359, 5.602], [9.111, 3.27, 11.122], [3.021, 3.514, 5.774], [8.715, 7.487, 12.777], [0.8, 4.905, 5.313], [4.621, 9.157, 13.549], [5.116, 0.269, 13.977], [4.024, 1.134, 14.967], [0.868, 6.426, 5.881], [4.363, 0.075, 16.285], [1.425, 3.586, 6.062], [3.498, 0.993, 8.403], [4.831, 1.484, 5.707], [4.603, 10.494, 7.773], [6.329, 3.069, 9.419], [6.742, 6.724, 6.69], [9.913, 8.779, 6.622], [4.023, 2.496, 8.005], [3.432, 0.484, 9.908], [10.246, 7.773, 14.905], [7.418, 8.778, 10.696], [8.198, 4.413, 11.765], [6.857, 8.356, 6.933], [3.902, 3.858, 10.297], [0.858, 7.394, 12.543], [9.655, 3.607, 9.632], [5.927, 5.203, 11.101], [1.055, 6.288, 7.499], [10.116, 6.966, 13.511], [6.652, 4.432, 12.312], [1.317, 7.613, 8.389], [8.566, 8.845, 11.857], [0.813, 2.128, 5.658], [9.934, 8.945, 10.993], [2.126, 0.716, 7.551], [3.154, 1.303, 12.317], [1.874, 4.168, 12.866], [6.137, 9.443, 5.937], [8.156, 1.909, 10.942], [1.417, 7.44, 9.981], [3.192, 10.486, 11.427], [10.194, 2.928, 12.284], [0.556, 10.075, 16.286], [5.452, 5.758, 7.06], [6.988, 1.654, 9.796], [3.242, 7.932, 6.269], [4.287, 6.706, 6.453], [4.317, 9.375, 11.979], [4.372, 2.923, 6.462], [5.309, 5.519, 8.667], [0.421, 3.948, 13.466], [7.499, 0.485, 8.738], [2.589, 1.671, 18.067], [8.059, 5.701, 18.057], [2.604, 3.476, 21.682], [4.355, 4.89, 22.168], [4.162, 5.774, 18.042], [9.63, 3.202, 19.571], [4.354, 10.138, 22.181], [6.109, 6.002, 21.888], [6.115, 8.54, 19.656], [9.603, 3.473, 21.686], [0.854, 4.888, 22.168], [2.582, 8.354, 19.535], [4.504, 2.59, 15.244], [2.604, 0.75, 21.885], [9.588, 8.292, 19.654], [4.353, 8.764, 23.653], [0.822, 0.592, 18.394], [7.851, 3.515, 23.64], [4.377, 0.668, 18.38], [7.71, 5.314, 16.15], [9.605, 2.222, 23.27], [2.604, 8.724, 21.698], [4.351, 3.518, 23.639], [0.856, 10.136, 22.181], [9.688, 4.528, 18.059], [7.698, 7.317, 19.407], [0.842, 2.054, 19.828], [2.427, 9.515, 15.937], [6.112, 9.756, 18.042], [7.856, 4.888, 22.171], [0.854, 6.322, 23.699], [7.798, 9.867, 20.066], [4.355, 1.079, 23.698], [6.102, 3.478, 21.684], [6.102, 8.726, 21.698], [0.882, 4.571, 20.045], [7.903, 4.627, 19.973], [0.855, 1.078, 23.7], [0.857, 3.517, 23.639], [9.554, 9.694, 18.276], [2.605, 7.469, 23.277], [4.304, 4.63, 19.993], [7.86, 6.322, 23.701], [9.604, 0.745, 21.89], [6.107, 0.751, 21.887], [9.716, 7.096, 17.862], [0.218, 3.013, 14.762], [2.561, 4.508, 17.996], [0.846, 7.286, 19.87], [9.606, 6.0, 21.884], [9.603, 8.722, 21.696], [4.355, 6.324, 23.697], [6.121, 3.312, 19.559], [7.853, 10.136, 22.183], [6.105, 2.226, 23.268], [4.906, 6.285, 16.297], [2.601, 3.221, 19.557], [6.156, 1.829, 17.883], [7.85, 2.111, 19.765], [2.606, 2.227, 23.267], [4.338, 9.866, 20.006], [2.603, 6.003, 21.883], [2.466, 7.075, 17.892], [0.937, 9.825, 20.0], [7.908, 0.621, 18.358], [7.855, 1.077, 23.703], [9.606, 7.469, 23.277], [0.855, 8.764, 23.653], [6.106, 7.471, 23.279], [4.515, 7.343, 19.369], [7.85, 8.762, 23.655], [6.094, 4.706, 18.105], [7.429, 7.951, 16.345], [7.813, 1.86, 14.271], [2.584, 3.022, 11.417], [6.092, 2.916, 12.487], [9.927, 1.014, 14.456], [10.115, 5.361, 13.673], [2.462, 0.711, 14.879], [6.446, 6.599, 15.134], [4.412, 2.126, 19.77], [3.344, 8.648, 14.396], [6.411, 9.587, 15.947], [9.356, 8.616, 16.454], [9.632, 1.724, 17.986], [8.346, 10.147, 12.805], [0.887, 5.802, 18.404], [8.109, 0.001, 16.267], [6.632, 3.355, 15.545], [2.636, 9.693, 17.992], [6.837, 1.129, 12.726], [6.498, 5.125, 13.756]]}, "structure_after_r2SCAN": {"cell_angstrom": [10.5, 10.5, 29.0], "elements": "O Si O O O O Si O O O Si O O O Si O O Si O Si O Si O O O Si O Si Si O Si Si O O O O Si O O O O O Si O O O O O Si Si Si Si O O O O O O O O Si O O Si Si Si O O Si O Si O O Hf O Hf Hf Hf Hf O Hf O Hf Hf O O Hf O Hf O Hf O Hf O O Hf O O O Hf O Hf O O O O O O O O O O Hf O O O O O O O O O O O Hf Hf Hf O Hf O O Hf O O O O Hf O Hf O Hf O O O O O Sc O La O O Sc O O Sc Sc O O Sc O La O Sc O", "tags": "01010000100110100100010101110100001000111101111011010101101111101001001111221122122112121211222211111221222112212122211112221221111212111222212111111111111111111111", "positions_angstrom": [[2.121, 7.28, 5.297], [6.788, 9.712, 9.51], [10.264, 1.556, 8.032], [5.975, 8.374, 14.069], [2.691, 8.242, 7.786], [8.355, 8.876, 6.852], [4.831, 10.38, 6.181], [0.05, 10.174, 6.071], [6.086, 0.457, 10.53], [6.27, 8.581, 8.419], [0.687, 0.964, 6.808], [1.904, 9.615, 11.499], [1.427, 2.469, 9.929], [10.127, 7.461, 5.668], [0.963, 8.351, 11.231], [0.096, 8.623, 8.084], [5.405, 4.219, 6.447], [5.31, 4.392, 9.835], [1.073, 3.748, 7.637], [0.381, 2.865, 8.791], [3.674, 9.359, 5.602], [9.108, 3.265, 11.104], [3.021, 3.514, 5.774], [8.775, 7.52, 12.763], [0.8, 4.905, 5.313], [4.68, 9.112, 13.469], [5.159, 0.23, 13.895], [4.057, 1.101, 14.864], [0.868, 6.426, 5.881], [4.426, 0.035, 16.181], [1.425, 3.586, 6.062], [3.498, 0.993, 8.403], [4.831, 1.484, 5.707], [4.603, 10.494, 7.773], [6.339, 3.087, 9.412], [6.742, 6.724, 6.69], [9.913, 8.779, 6.622], [4.023, 2.496, 8.005], [3.44, 0.498, 9.904], [10.403, 7.764, 14.847], [7.5, 8.818, 10.656], [8.201, 4.43, 11.714], [6.857, 8.356, 6.933], [3.907, 3.853, 10.294], [0.915, 7.356, 12.49], [9.664, 3.617, 9.625], [5.909, 5.229, 11.093], [1.055, 6.288, 7.499], [10.178, 6.96, 13.462], [6.664, 4.439, 12.269], [1.317, 7.613, 8.389], [8.618, 8.88, 11.846], [0.813, 2.128, 5.658], [10.007, 9.019, 11.03], [2.126, 0.716, 7.551], [3.247, 1.279, 12.316], [1.87, 4.086, 12.895], [6.137, 9.443, 5.937], [8.158, 1.906, 10.917], [1.432, 7.446, 9.974], [3.262, 10.47, 11.411], [10.149, 2.912, 12.302], [0.635, 10.036, 16.266], [5.452, 5.758, 7.06], [6.988, 1.664, 9.766], [3.242, 7.932, 6.269], [4.287, 6.706, 6.453], [4.4, 9.347, 11.9], [4.372, 2.923, 6.462], [5.309, 5.519, 8.667], [0.398, 3.925, 13.466], [7.499, 0.507, 8.7], [2.692, 1.464, 18.012], [8.19, 5.533, 17.99], [2.73, 3.252, 21.602], [4.48, 4.666, 22.088], [4.29, 5.582, 17.986], [9.75, 3.015, 19.499], [4.48, 9.914, 22.102], [6.235, 5.778, 21.808], [6.226, 8.374, 19.562], [9.729, 3.249, 21.606], [0.98, 4.664, 22.088], [2.707, 8.147, 19.449], [4.51, 2.56, 15.156], [2.73, 0.526, 21.806], [9.719, 8.086, 19.572], [4.479, 8.54, 23.573], [0.926, 0.398, 18.34], [7.976, 3.291, 23.561], [4.489, 0.474, 18.298], [7.825, 5.315, 16.083], [9.731, 1.998, 23.19], [2.729, 8.5, 21.618], [4.477, 3.294, 23.559], [0.981, 9.912, 22.102], [9.793, 4.341, 17.982], [7.804, 7.144, 19.304], [0.957, 1.854, 19.774], [2.488, 9.477, 15.827], [6.208, 9.592, 17.926], [7.982, 4.664, 22.092], [0.98, 6.098, 23.619], [7.886, 9.678, 19.992], [4.481, 0.855, 23.618], [6.227, 3.254, 21.604], [6.228, 8.502, 21.618], [1.004, 4.366, 19.959], [8.019, 4.431, 19.907], [0.981, 0.854, 23.62], [0.983, 3.293, 23.559], [9.656, 9.522, 18.241], [2.731, 7.245, 23.197], [4.446, 4.421, 19.912], [7.986, 6.098, 23.622], [9.73, 0.521, 21.81], [6.232, 0.527, 21.808], [9.832, 6.932, 17.774], [0.149, 3.041, 14.79], [2.707, 4.288, 17.919], [0.962, 7.075, 19.788], [9.732, 5.776, 21.804], [9.728, 8.498, 21.617], [4.48, 6.1, 23.617], [6.239, 3.104, 19.481], [7.979, 9.912, 22.104], [6.231, 2.002, 23.189], [5.046, 6.137, 16.268], [2.719, 3.007, 19.476], [6.271, 1.657, 17.825], [7.966, 1.917, 19.727], [2.731, 2.003, 23.188], [4.458, 9.662, 19.925], [2.729, 5.779, 21.803], [2.599, 6.839, 17.866], [1.069, 9.605, 19.922], [8.016, 0.459, 18.311], [7.981, 0.853, 23.623], [9.732, 7.245, 23.197], [0.981, 8.54, 23.573], [6.232, 7.247, 23.199], [4.654, 7.14, 19.305], [7.976, 8.538, 23.575], [6.236, 4.482, 17.999], [7.54, 7.96, 16.191], [7.716, 1.798, 14.33], [2.608, 2.995, 11.418], [6.11, 2.924, 12.426], [9.878, 1.021, 14.52], [10.123, 5.359, 13.623], [2.496, 0.674, 14.807], [6.54, 6.589, 15.074], [4.53, 1.913, 19.7], [3.392, 8.608, 14.294], [6.536, 9.602, 15.817], [9.456, 8.515, 16.397], [9.743, 1.55, 17.951], [8.342, 10.157, 12.81], [1.012, 5.592, 18.305], [8.264, -0.068, 16.223], [6.585, 3.398, 15.529], [2.76, 9.475, 17.883], [6.832, 1.136, 12.697], [6.532, 5.117, 13.72]]}, "run_times": ["melt and quench of 2 cells with the learned potential PET-MAD, 64 runs (164 atoms): 1,986 to 5,424 s each on 4 vCPUs (AMD EPYC, Intel Xeon).", "r²SCAN relaxation, 128 runs (164 atoms): 110 to 802 s each on 16 vCPUs (AMD EPYC, Intel Xeon).", "HSE06 single point, 4 runs (164 atoms): 373 to 626 s each on 16 vCPUs (AMD EPYC, Intel Xeon)."]}